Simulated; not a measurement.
{"formula": "BaAu2Bi2", "space_group": "P2_1/m", "property": "relaxed structure and formation energy", "method": {"name": "r²SCAN+rVV10", "program": "dft"}, "notes": ["The hull is built from a list of measured and predicted phases of these elements, in the same method. Most of those were relaxed by a learned potential and then loosely by DFT, which in a few left the potential's cell as it was.", "In our tests the cohesive energies of 22 transition metals missed by 0.4 eV per atom on average, and a compound carries its elements' errors in proportion.", "Without spin–orbit coupling, which lowers free atoms of Tl, Pb, Bi and Po, the cohesive energy is too high.", "The states at the Fermi level are averaged over about 0.1 eV.", "A label such as Au1 counts that element's sites, in the structure's order.", "The formation energy is relative to bcc Ba, fcc Au and rhombohedral Bi.", "Our list of phases has no other structure of this formula, so none was compared."], "values": {"formation_energy_eV_per_atom": -0.57, "energy_above_hull_meV_per_atom": 0, "cohesive_energy_eV_per_atom": 3.56, "band_gap_eV": 0.0, "states_at_fermi_level_per_eV_per_atom": 0.32, "unenhanced_sommerfeld_coefficient_mJ_per_K2_per_mol_of_atoms": 0.76, "density_g_per_cm3": 11.13, "volume_Å3_per_atom": 28.33, "magnetic_order": "none", "formation_energy_with_spin_orbit_eV_per_atom": -0.544, "band_gap_with_spin_orbit_eV": 0.0, "states_at_fermi_level_with_spin_orbit_per_eV_per_atom": 0.3, "dimensions_of_bonding": 3, "is_polar": false, "nearest_neighbours_Å": {"Au–Bi": 2.79, "Ba–Au": 3.37}, "neighbours": {"Ba": "7 Au at 3.37 to 3.84 Å and 8 Bi at 3.65 to 3.93 Å [1 more Bi at 4.25 Å]", "Au1": "5 Bi at 2.79 to 3.01 Å and 4 Ba (2 at 3.69 and 2 at 3.84 Å)", "Au2": "4 Bi (2 at 2.90, 1 at 2.91 and 1 at 2.92 Å), 2 Au at 2.96 Å and 3 Ba (1 at 3.37 and 2 at 3.74 Å)", "Bi1": "5 Au at 2.79 to 2.92 Å and 4 Ba (2 at 3.65 and 2 at 3.92 Å) [1 more Ba at 4.25 Å]", "Bi2": "4 Au (2 at 2.92, 1 at 2.95 and 1 at 3.01 Å), 4 Bi (2 at 3.48 and 2 at 3.54 Å) and 4 Ba (2 at 3.80, 1 at 3.89 and 1 at 3.93 Å) [distorted cuboctahedron]"}, "lowest_mixture_of_other_formulas": [{"formula": "BaAuBi", "space_group": "P6_3/mmc", "share_of_atoms": 0.562, "formation_energy_eV_per_atom": -0.918}, {"formula": "AuBi2", "space_group": "Pa-3", "share_of_atoms": 0.319, "formation_energy_eV_per_atom": -0.003, "structure_is_by_analogy": true}, {"formula": "Ba2Au17", "space_group": "R-3m", "share_of_atoms": 0.119, "formation_energy_eV_per_atom": -0.297, "structure_is_from": "Alexandria"}], "energy_above_that_mixture_meV_per_atom": -17}, "structure": {"cell": {"a": 5.071, "b": 4.848, "c": 11.528, "beta": 91.59}, "sites": [["Ba", "2e", 0.2229, 0.25, 0.2438], ["Au", "2e", 0.2481, 0.25, 0.6383], ["Au", "2e", 0.8325, 0.25, 0.0027], ["Bi", "2e", 0.3237, 0.25, 0.8787], ["Bi", "2e", 0.7459, 0.25, 0.5023]], "relaxed_in": "r²SCAN+rVV10", "before_relaxation": {"source": "a calculated one, made by putting other elements into a structure from the Materials Project or the Crystallography Open Database and relaxing it with the learned potential PET-OMat", "space_group": "P2_1/m", "cell": {"a": 5.136, "b": 4.867, "c": 11.928, "beta": 91.77}, "sites": [["Ba", "2e", 0.217, 0.25, 0.2434], ["Au", "2e", 0.2463, 0.25, 0.6449], ["Au", "2e", 0.8368, 0.25, 0.0047], ["Bi", "2e", 0.3301, 0.25, 0.8807], ["Bi", "2e", 0.7451, 0.25, 0.5031]]}}, "notes_on_the_results": {"notes": ["DFT reaches this structure both by itself and after a learned potential has taken the relaxation's first steps. No distortion of lower symmetry was looked for, except any that an order of spins or orbitals brings, so the crystal may be unstable against one.", "The values with spin–orbit coupling rest on a further run, with no atom moved. All the others leave it out. In our tests on four compounds of Pb, formation energies lay 0.12 eV per atom below measured enthalpies on average without the coupling, and 0.03 below with it. The coupling's change in the states at the Fermi level is only rough, above all near a band's edge, since its tetrahedra aren't corrected for the bands' curvature.", "No lower state came from starting with parallel spins."], "on_the_method": {"known_error": "On compounds with a large volume per atom in our tests, it missed measured formation enthalpies by 0.06 eV per atom and volumes by 1.7% on average. Its competing phases and elements may have used any of our builds. Put on one zero, their energies agreed within 0.13 meV per atom in nine of ten, but about one magnetic run in fifty ended in another state."}}, "run_times": {"relaxation_and_ground_state": ["The learned potential PET-MAD, first guess at the structure, which DFT may not use (10 atoms): 13 s on 4 vCPUs (AMD EPYC).", "r²SCAN+rVV10 single point, 3 runs (10 atoms): from 17 s (32 k-points, spin-polarised) to 18 s (120 k-points, light settings) on 4 vCPUs (AMD EPYC), summing to 53 s.", "r²SCAN+rVV10 single point, 3 runs (10 atoms): from 9 s (120 k-points, spin-polarised, light settings) to 12 s (294 k-points) on 16 vCPUs (AMD EPYC), summing to 31 s.", "r²SCAN+rVV10 relaxation, 3 runs (10 atoms): from 13 s (60 k-points, 7 steps) to 30 s (294 k-points, 6 steps) on 16 vCPUs (AMD EPYC), summing to 63 s.", "r²SCAN+rVV10 single point with band energies (10 atoms, 168 k-points, bands at 252 k-points): 24 s on 16 vCPUs (AMD EPYC).", "r²SCAN+rVV10 single point with density of states (10 atoms, 64 k-points, 512-point k-mesh for the density of states): 21 s on 16 vCPUs (AMD EPYC).", "r²SCAN+rVV10+SOC single point with density of states (10 atoms, 64 k-points, 512-point k-mesh for the density of states): 42 s on 16 vCPUs (AMD EPYC).", "Together these used 53 vCPU-minutes."]}}